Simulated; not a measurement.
{"formula": "K2BiSbS4", "space_group": "P2/m", "property": "relaxed structure and formation energy", "method": {"name": "r²SCAN+rVV10", "program": "dft"}, "notes": ["A learned potential took the relaxation's first steps, and DFT finished it. No distortion of lower symmetry was looked for, except any that an order of spins or orbitals brings, so the crystal may be unstable against one.", "The values with spin–orbit coupling rest on a further run, with no atom moved. All the others leave it out. In our tests on four compounds of Pb, formation energies lay 0.12 eV per atom below measured enthalpies on average without the coupling, and 0.03 below with it.", "The hull is built from a list of measured and predicted phases of these elements, in the same method. Most of those were relaxed by a learned potential and then loosely by DFT, which in a few left the potential's cell as it was.", "Without spin–orbit coupling, which lowers free atoms of Tl, Pb, Bi and Po, the cohesive energy is too high.", "A label such as K1 counts that element's sites, in the structure's order.", "Our list of phases has no other structure of this formula, so none was compared.", "Without spin–orbit coupling, the gap in r²SCAN+rVV10 of a compound of Pb, Bi or Po can be far wider than the real one, as it is in PbTe and Bi₂Te₃.", "With spin–orbit coupling a gap in r²SCAN+rVV10 is usually too narrow, so it needn't be nearer the real one than the gap without."], "structure": {"cell": {"a": 7.036, "b": 4.063, "c": 7.709, "beta": 107.74}, "sites": [["K", "1a", 0, 0, 0], ["K", "1e", 0.5, 0.5, 0], ["Bi", "1f", 0, 0.5, 0.5], ["Sb", "1g", 0.5, 0, 0.5], ["S", "2m", 0.2429, 0, 0.7129], ["S", "2n", 0.2683, 0.5, 0.2897]], "relaxed_in": "r²SCAN+rVV10", "before_relaxation": {"source": "a calculated one from the Alexandria database", "space_group": "P2/m", "cell": {"a": 7.12, "b": 4.114, "c": 7.81, "beta": 107.7}, "sites": [["K", "1a", 0, 0, 0], ["K", "1e", 0.5, 0.5, 0], ["Bi", "1f", 0, 0.5, 0.5], ["Sb", "1g", 0.5, 0, 0.5], ["S", "2m", 0.2418, 0, 0.7099], ["S", "2n", 0.2695, 0.5, 0.2927]]}}, "values": {"formation_energy_eV_per_atom": -0.877, "energy_above_hull_meV_per_atom": 33, "cohesive_energy_eV_per_atom": 3.31, "band_gap_eV": 1.28, "gap_is_direct": false, "least_direct_gap_eV": 1.69, "density_g_per_cm3": 4.25, "volume_Å3_per_atom": 26.24, "magnetic_order": "none", "formation_energy_with_spin_orbit_eV_per_atom": -0.828, "band_gap_with_spin_orbit_eV": 0.99, "least_direct_gap_with_spin_orbit_eV": 1.4, "dimensions_of_bonding": 3, "is_polar": false, "nearest_neighbours_Å": {"Sb–S": 2.79, "Bi–S": 2.83, "K–S": 3.14}, "neighbours": {"K1": "6 S at 3.18 Å [KS₆ octahedron, angles 79 to 101°]", "K2": "6 S at 3.14 Å [KS₆ octahedron, angles 79 to 101°]", "Bi": "6 S (4 at 2.83 and 2 at 2.84 Å) [BiS₆ octahedron, angles 87 to 93°]", "Sb": "6 S at 2.79 Å [SbS₆ octahedron, angles 87 to 93°]", "S1": "1 Sb at 2.79 Å, 2 Bi at 2.83 Å and 3 K (2 at 3.14 and 1 at 3.18 Å)", "S2": "2 Sb at 2.79 Å, 1 Bi at 2.84 Å and 3 K (1 at 3.14 and 2 at 3.18 Å)"}, "lowest_mixture_of_other_formulas": [{"formula": "KBiS2", "space_group": "R-3m", "share_of_atoms": 0.5, "formation_energy_eV_per_atom": -0.952, "structure_is_from": "the Materials Project"}, {"formula": "KSbS2", "space_group": "C2/c", "share_of_atoms": 0.5, "formation_energy_eV_per_atom": -0.869, "structure_is_from": "the Materials Project"}], "energy_above_that_mixture_meV_per_atom": 33}, "notes_on_the_results": {"notes": ["Through its 6 S, Bi shares edges with 2 Bi and 4 Sb. Through its 6 S, Sb shares edges with 4 Bi and 2 Sb. That count leaves out K.", "The formation energy is relative to bcc K, rhombohedral Bi, rhombohedral Sb and orthorhombic S₈.", "No moments survive from a start with parallel spins.", "The band gap is indirect, from a point near k = (0.46, 0.18, −0.41) to the zone-boundary point k = (0, 0, 0.5). The least direct gap lies at the zone-boundary point k = (0, 0, 0.5). Here k is in the reciprocal axes of the conventional cell."], "on_the_method": {"known_error": "On compounds with a large volume per atom in our tests, it missed measured formation enthalpies by 0.06 eV per atom and volumes by 1.7% on average. Its competing phases and elements may have used any of our builds. Put on one zero, their energies agreed within 0.13 meV per atom in nine of ten, but about one magnetic run in fifty ended in another state."}}, "run_times": {"relaxation_and_ground_state": ["The learned potential PET-MAD, first guess at the structure, which DFT may not use (8 atoms): 10 s on 4 vCPUs (Intel Xeon).", "r²SCAN+rVV10 single point, 3 runs (8 atoms): from 10 s (32 k-points) to 18 s (200 k-points) on 4 vCPUs (Intel Xeon), summing to 44 s.", "r²SCAN+rVV10 relaxation (8 atoms, 48 k-points, 5 steps): 15 s on 4 vCPUs (Intel Xeon).", "r²SCAN+rVV10 single point with band energies (8 atoms, 48 k-points, bands at 112 k-points): 4 s on 16 vCPUs (Intel Xeon).", "r²SCAN+rVV10 single point with band energies, 2 runs (8 atoms, 48 k-points): 4 s (bands at 15 k-points) and 11 s (bands at 50 k-points) on 4 vCPUs.", "r²SCAN+rVV10+SOC single point with band energies, 2 runs (8 atoms, 32 k-points): 5 s (bands at 14 k-points) and 8 s (with a search for the band edges over many further k-points) on 16 vCPUs (Intel Xeon).", "Together these used 10 vCPU-minutes."]}}